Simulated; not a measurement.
{"formula": "KMnBrCl2", "space_group": "P4/mmm", "property": "relaxed structure and formation energy", "method": {"name": "r²SCAN+U+rVV10 (U = 1.7 eV on Mn)", "program": "dft", "known_error": "On oxides and halides with a U in our tests, it missed measured formation enthalpies by 0.03 eV per atom and volumes by 2% on average. Its competing phases and elements may have used any of our builds. Put on one zero, their energies agreed within 0.13 meV per atom in nine of ten, but about one magnetic run in fifty ended in another state."}, "notes": ["A learned potential took the relaxation's first steps, and DFT finished it. No distortion of lower symmetry was looked for, except any that an order of spins or orbitals brings, so the crystal may be unstable against one.", "The hull is built from a list of measured and predicted phases of these elements, in the same method. Most of those were relaxed by a learned potential and then loosely by DFT, which in a few left the potential's cell as it was.", "The energies of the metals with a U, and of O₂, F₂ and Cl₂, each have a shift that is fitted to measured formation enthalpies.", "The formation energy is relative to bcc K, Mn's fitted energy, solid Br₂ and Cl₂'s fitted energy.", "Our list of phases has no other structure of this formula, so none was compared.", "Its gap is called direct or indirect in the zone of the magnetic cell, which is twice as large as the crystal's primitive cell and folds its bands.", "In our tests on five chlorides and bromides, the gap in r²SCAN with a U was up to 1.5 eV too narrow.", "r²SCAN+U+rVV10 can choose the wrong magnetic order, or give one to a crystal that really has none."], "structure": {"cell": {"a": 4.992, "c": 5.357}, "sites": [["K", "1a", 0, 0, 0], ["Mn", "1d", 0.5, 0.5, 0.5], ["Br", "1c", 0.5, 0.5, 0], ["Cl", "2e", 0, 0.5, 0.5]], "relaxed_in": "r²SCAN+U+rVV10 (U = 1.7 eV on Mn)", "before_relaxation": {"source": "a calculated one from the Alexandria database", "space_group": "P4/mmm", "cell": {"a": 5.029, "c": 5.438}, "sites": [["K", "1a", 0, 0, 0], ["Mn", "1d", 0.5, 0.5, 0.5], ["Br", "1c", 0.5, 0.5, 0], ["Cl", "2e", 0, 0.5, 0.5]]}}, "values": {"formation_energy_eV_per_atom": -1.764, "energy_above_hull_meV_per_atom": 40, "band_gap_eV": 4.4, "gap_is_direct": false, "least_direct_gap_eV": 4.6, "density_g_per_cm3": 3.05, "volume_Å3_per_atom": 26.7, "magnetic_order": "antiferromagnetic", "kind_of_order_is_decided_in_this_method": true, "net_moment_μB_per_formula_unit": 0.0, "dimensions_of_bonding": 3, "is_polar": false, "nearest_neighbours_Å": {"Mn–Cl": 2.5, "Mn–Br": 2.68, "K–Br": 3.53}, "neighbours": {"K": "4 Br at 3.53 Å and 8 Cl at 3.66 Å [KBr₄Cl₈ cuboctahedron]", "Mn": "4 Cl at 2.50 Å and 2 Br at 2.68 Å [MnCl₄Br₂ octahedron]", "Br": "2 Mn at 2.68 Å (180° apart) and 4 K at 3.53 Å", "Cl": "2 Mn at 2.50 Å (180° apart) and 4 K at 3.66 Å"}, "lowest_mixture_of_other_formulas": [{"formula": "KMnCl3", "space_group": "Pnma", "share_of_atoms": 0.667, "formation_energy_eV_per_atom": -1.919, "structure_is_from": "the Materials Project"}, {"formula": "KMnBr3", "space_group": "Pnma", "share_of_atoms": 0.333, "formation_energy_eV_per_atom": -1.572, "structure_is_from": "the Materials Project"}], "energy_above_that_mixture_meV_per_atom": 40}, "notes_on_the_results": {"notes": ["Through its 2 Br and 4 Cl, Mn shares corners with 6 Mn (Mn–Cl/Br–Mn 180°). That count leaves out K.", "Occupations of the d shells' natural orbitals, out of 1 for each spin, with U = 1.7 eV on Mn: Mn, majority 1.00 × 3, 0.99 × 2 and minority 0.11, 0.10, 0.03 × 3."]}, "run_times": {"relaxation_and_ground_state": ["The learned potential PET-OMat, first guess at the structure, which DFT may not use (5 atoms): 6 s on 4 vCPUs (AMD EPYC).", "r²SCAN+U+rVV10 single point, 11 runs (spin-polarised): from 9 s (5 atoms, 54 k-points, light settings) to 25 s (10 atoms, 144 k-points) on 4 vCPUs (Intel Xeon), summing to 2.5 min.", "r²SCAN+U+rVV10 relaxation (5 atoms, 5×5×5 k-mesh, spin-polarised, 4 steps): 22 s on 4 vCPUs (Intel Xeon).", "r²SCAN+U+rVV10 single point with band energies, 2 runs (10 atoms, 144 k-points, spin-polarised): 7 s (bands at 43 k-points) and 13 s (bands at 50 k-points) on 16 vCPUs.", "Together these used 17 vCPU-minutes."]}}